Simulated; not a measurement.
{"formula": "Ba2FeSbO6", "space_group": "Fm-3m", "property": "Mössbauer parameters", "of": {"nucleus": "121Sb"}, "method": {"name": "r²SCAN", "program": "dft", "known_error": "In our tests its isomer shifts missed 16 measured ones by 0.5 mm/s on average, and its quadrupole couplings missed 83 measured ones of various elements, three of them Sb's, by 10% in the median."}, "notes": ["Those differ slightly, which adds to the error of any difference between the runs, and can by itself fail a check.", "The parameters are for atoms at rest. Velocities are for the γ ray of 37.13 keV. They are calculated without the U, on the structure and in the magnetic order that r²SCAN+U gave. The coupling is eQVzz, for the ground level's tabulated quadrupole moment Q of −543 mb (Stone, IAEA, INDC(NDS)-0833, 2021).", "The hyperfine field rests on the calculated magnetic order, leaves out its orbital and dipolar parts, and isn't given as a value. At Sb in Pd₂MnSb it was 15% too large (Phys. Rev. C 13, OSTI 7362589).", "The isomer shift is against InSb, from the density at the nucleus by a straight line that is fitted to the measured shifts of 16 sites. In our tests that line put InSb itself at +0.47 mm/s, and not at zero. How well it ranks similar crystals hasn't been tested.", "Spin–orbit coupling is left out, which can move the gradients at and beside Sb. In our tests it moved some heavy elements' by next to nothing, and Bi's in Bi₂Se₃ by over half.", "The gradients are those of the magnetic state, whose order, uneven filling of the orbitals or slight distortion can give a site a gradient or an asymmetry that the structure's symmetry forbids.", "The remaining notes are on the crystal's structure and ground state.", "In our tests on oxides, the gap in r²SCAN with a U missed measured ones by 0.5 eV on average, and was about as often too wide as too narrow.", "r²SCAN+U can choose the wrong magnetic order, or give one to a crystal that really has none."], "values": {"sites": {"Sb": {"isomer_shift_mm_per_s": 7.69, "quadrupole_coupling_mm_per_s": -0.04, "Vzz_1e21_V_per_m2": 0.093, "asymmetry": 0, "Vzz_axis": "along ⟨100⟩ (towards a neighbouring O)", "contact_hyperfine_field_T": null}}}, "structure": {"cell": {"a": 8.111}, "sites": [["Ba", "8c", 0.25, 0.25, 0.25], ["Fe", "4a", 0, 0, 0], ["Sb", "4b", 0.5, 0.5, 0.5], ["O", "24e", 0.253, 0, 0]], "relaxed_in": "r²SCAN+U (U = 2.5 eV on Fe)", "starting_structure": "a calculated one from the Alexandria database"}, "ground_state": {"method": "r²SCAN+U", "program": "dft", "energy_above_hull_meV_per_atom": 0, "magnetic_order": "antiferromagnetic"}, "notes_on_the_results": {"notes": ["At Sb the calculation gives a contact hyperfine field of size 17.4 T.", "By Löwdin's projections, Sb's valence shell holds 0.95 s and 1.79 p electrons, of which the p orbital along the axis of Vzz holds 0.60 electrons, and the two across it 0.60 each on average. These counts move charge from anions to cations, so they compare only between sites with like neighbours, and to about 0.03 electron. In our tests an imbalance of under 0.2 electron followed the gradient poorly. In a few test crystals an s electron was worth about −19 mm/s of shift, and a p electron +1.", "The structure's symmetry would allow no gradient at Sb, but the magnetic order, or a distortion too slight to be shown, breaks that symmetry."]}, "run_times": {"this_property": ["r²SCAN single point (20 atoms, 36 k-points, spin-polarised): 13 s on 4 vCPUs (AMD EPYC).", "r²SCAN single point (20 atoms, 150 k-points, spin-polarised): 12 s on 16 vCPUs (AMD EPYC).", "r²SCAN single point with electric field gradients (20 atoms, 150 k-points, spin-polarised): 17 s on 16 vCPUs (AMD EPYC).", "r²SCAN single point (20 atoms, 150 k-points, spin-polarised): 20 s on 16 vCPUs (AMD EPYC).", "Together these used 14 vCPU-minutes."]}}